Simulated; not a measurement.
{"formula": "Ba3SbN", "space_group": "P6_3/mmc", "property": "Seebeck coefficient against doping and temperature", "of": {"carriers": "electrons"}, "method": {"name": "Boltzmann equation at a constant relaxation time, on r²SCAN's bands with spin–orbit coupling and without rVV10", "program": "The DFT code and BoltzTraP2 26.3.1", "known_error": "In our tests on 18 doped crystals with gaps under 1 eV in r²SCAN, it missed 76 measured coefficients by 24 μV/K in the median, and nine in ten by under 100."}, "notes": ["BoltzTraP2 interpolated the bands from 45 k-points that symmetry leaves distinct, and misses further points near the edges by about 1 meV.", "Each mass is that of one parabolic band with as many electrons and the same conductivity or Seebeck coefficient. Those are of the electrons alone, and count the undoped crystal's own among them.", "The values without an axis are for grains of all orientations side by side.", "While one sign of carrier conducts, the coefficient depends on how the relaxation time changes with energy, and not on its length. The second set of values has scattering in proportion to the density of states, which in doped crystals missed measurements by more, nearly always falling short, and sometimes had the wrong sign.", "Doping only moves the Fermi level in the static crystal's bands, which is crude at 10²¹ per cm³. Phonon drag and polarons are left out, and whether the crystal can be so doped or so heated isn't calculated.", "The remaining notes are on the crystal's structure and ground state.", "Without spin–orbit coupling, a narrow gap in r²SCAN+rVV10 of a compound of Sb, Te, Hg or Tl can be too wide as well as too narrow."], "caution": "Some of these results are doubtful; see the notes after them.", "values": {"net_doping_per_cm3": [1e+18, 1e+19, 1e+20, 1e+21], "seebeck_coefficient_microvolt_per_K": {"300 K": [-444, -254, -101, -43], "600 K": [-554, -358, -179, -84], "900 K": [-606, -432, -246, -120]}, "seebeck_coefficient_with_scattering_by_density_of_states_microvolt_per_K": {"300 K": [-356, -176, -52, 7], "600 K": [-470, -275, -104, -1], "900 K": [-479, -337, -152, -20]}, "seebeck_coefficient_by_axis_microvolt_per_K": {"a": {"300 K": [-442, -253, -99, -37], "600 K": [-549, -353, -173, -75], "900 K": [-604, -423, -236, -109]}, "c": {"300 K": [-458, -268, -116, -65], "600 K": [-586, -391, -215, -118], "900 K": [-619, -482, -296, -156]}}, "conductivity_over_relaxation_time_1e18_per_ohm_m_s": {"300 K": [0.067, 0.66, 5.7, 33], "600 K": [0.055, 0.55, 5.0, 32], "900 K": [0.047, 0.45, 4.2, 30]}, "conductivity_over_relaxation_time_by_axis_1e18_per_ohm_m_s": {"a": {"300 K": [0.091, 0.88, 7.6, 39], "600 K": [0.073, 0.72, 6.5, 38], "900 K": [0.059, 0.58, 5.3, 35]}, "c": {"300 K": [0.021, 0.2, 2.0, 21], "600 K": [0.02, 0.2, 2.0, 21], "900 K": [0.021, 0.2, 2.0, 21]}}, "undoped_seebeck_coefficient_microvolt_per_K": {"600 K": 66, "900 K": -11}, "undoped_seebeck_coefficient_with_scattering_by_density_of_states_microvolt_per_K": {"600 K": 517, "900 K": 305}, "undoped_seebeck_coefficient_by_axis_microvolt_per_K": {"a": {"600 K": -175, "900 K": -141}, "c": {"600 K": 611, "900 K": 318}}, "undoped_conductivity_over_relaxation_time_1e18_per_ohm_m_s": {"600 K": 0.00023, "900 K": 0.011}, "undoped_conductivity_over_relaxation_time_by_axis_1e18_per_ohm_m_s": {"a": {"600 K": 0.00024, "900 K": 0.012}, "c": {"600 K": 0.00022, "900 K": 0.0093}}, "undoped_carriers_of_each_sign_per_cm3": {"600 K": 1900000000000000.0, "900 K": 1.2e+17}, "fermi_level_above_the_conduction_band_bottom_eV": {"300 K": [-0.06, 0.0, 0.1, 0.33], "600 K": [-0.19, -0.07, 0.07, 0.31], "900 K": [-0.36, -0.18, 0.01, 0.28]}, "conductivity_mass_in_electron_masses": {"300 K": [0.42, 0.43, 0.49, 0.86], "600 K": [0.51, 0.51, 0.56, 0.87], "900 K": [0.62, 0.62, 0.66, 0.93]}, "seebeck_mass_in_electron_masses": {"300 K": [0.68, 0.71, 0.78, 1.4], "600 K": [0.8, 0.8, 0.86, 1.5], "900 K": [0.95, 0.96, 1.0, 1.5]}, "highest_power_factor_over_relaxation_time_1e10_W_per_m_K2_s": {"300 K": 6.1, "600 K": 23, "900 K": 44}, "doping_at_that_power_factor_per_cm3": {"300 K": 6e+19, "600 K": 1e+21, "900 K": 1e+21}, "seebeck_coefficient_at_that_power_factor_microvolt_per_K": {"300 K": -131, "600 K": -84, "900 K": -120}, "with_a_coefficient_of_at_least_100_microvolt_per_K": {"highest_power_factor_over_relaxation_time_1e10_W_per_m_K2_s": {"600 K": 18}, "doping_at_that_power_factor_per_cm3": {"600 K": 5e+20}, "seebeck_coefficient_at_that_power_factor_microvolt_per_K": {"600 K": -100}}, "gap_of_these_bands_eV": 0.98}, "structure": {"cell": {"a": 7.529, "c": 6.627}, "sites": [["Ba", "6h", 0.8396, 0.6792, 0.25], ["Sb", "2c", "1/3", "2/3", 0.25], ["N", "2a", 0, 0, 0]], "relaxed_in": "r²SCAN+rVV10", "starting_structure": "a calculated one from the Materials Project"}, "ground_state": {"method": "r²SCAN+rVV10", "program": "dft", "energy_above_hull_meV_per_atom": 0, "magnetic_order": "none"}, "notes_on_the_results": {"notes": ["The undoped crystal's own electrons and holes change the coefficient by 10 μV/K or more up to 10¹⁸ per cm³ at 900 K, and the second set's often at heavier doping and lower temperature too. Those values hang on the gap, and on giving electrons and holes the same relaxation time. r²SCAN usually makes a gap too narrow. HSE06 gives these bands a gap of 1.30 eV.", "The bands have a gap of 0.98 eV, against a gap of 1.07 eV without spin–orbit coupling.", "Within 0.3 eV of their bottom, the conduction bands have minima at Γ (one valley), at Γ (one valley, 0.02 eV higher) and at Γ (one valley, shared by 2 bands, 0.28 eV higher).", "The undoped values hang on the gap, and the coefficient above all on the assumption that electrons and holes have the same relaxation time. At 900 K the two sets disagree even in its sign, so the bands alone don't settle it. At 600 K they hold only for a perfect crystal, since a real one's defects can outnumber so few carriers. At 300 K the gap is too wide for the sums to give them.", "The highest power factor is sought among the dopings of 10¹⁷ to 10²¹ per cm³ that give the coefficient the carriers' own sign, and leave the Fermi level within 0.5 eV of the gap. At 600 and 900 K it is still rising at one of those limits. At 600 K its coefficient is under 100 μV/K in size, so the carriers' own conduction of heat would leave a poor thermoelectric.", "The remaining notes are on the crystal's structure and ground state.", "Learned potentials relaxed some other structures of this formula and put them higher, and DFT didn't calculate them, so one may still be lower."]}, "run_times": {"this_property": ["r²SCAN single point, 2 runs (10 atoms): 8 s (36 k-points) and 11 s (150 k-points) on 4 vCPUs.", "r²SCAN single point with band energies, 2 runs (10 atoms, 36 k-points): 10 s (bands at 3 k-points) and 16 s (bands at 40 k-points) on 4 vCPUs (AMD EPYC).", "r²SCAN+SOC single point with band energies, 3 runs (10 atoms, 36 k-points): from 12 s (bands at 16 k-points) to 18 s (bands at 29 k-points) on 16 vCPUs (AMD EPYC), summing to 45 s.", "BoltzTraP2, band interpolation and Boltzmann transport (10 atoms, 14 bands, 45 irreducible k-points): 4 s on 4 vCPUs (Intel Xeon).", "BoltzTraP2, band interpolation and search for valleys (10 atoms, 14 bands, 45 irreducible k-points): 2 s on 4 vCPUs (Intel Xeon).", "Together these used 15 vCPU-minutes."]}}